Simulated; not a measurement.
{"formula": "LaCrN3", "space_group": "C2/c", "property": "band gap under pressure", "method": {"name": "r²SCAN, from cells of slightly less and more volume with the shape and atoms relaxed, at 0 K", "program": "dft", "known_error": "In our tests of r²SCAN on nine mostly stiff crystals without moments, the gap's dE/d ln V was on average 1.0 eV from the measured one and its dE/dP 7 meV per GPa, though a soft crystal's error per GPa can be many times that."}, "notes": ["The remaining notes are on the crystal's structure and ground state.", "The gap in r²SCAN is typically 20 to 30% too narrow, by our tests."], "caution": "Some of these results are doubtful; see the notes after them.", "structure": {"cell": {"a": 10.166, "b": 10.211, "c": 5.954, "beta": 106.12}, "sites": [["La", "4e", 0, 0.0974, 0.25], ["La", "4e", 0, 0.6638, 0.25], ["Cr", "8f", 0.214, 0.4132, 0.2583], ["N", "8f", 0.1168, 0.1141, 0.6626], ["N", "8f", 0.1335, 0.2777, 0.1596], ["N", "8f", 0.1618, 0.478, 0.5122]], "relaxed_in": "r²SCAN", "starting_structure": "a calculated one from the Materials Project"}, "values": {"gap_slope_with_pressure_meV_per_GPa": null, "gap_slope_with_log_volume_eV": null, "least_direct_gap_slope_with_log_volume_eV": 0.16, "hydrostatic_bulk_modulus_GPa": 106}, "ground_state": {"method": "r²SCAN", "program": "dft", "energy_above_hull_meV_per_atom": 156, "band_gap_eV": 1.67, "magnetic_order": "none"}, "notes_on_the_results": {"notes": ["With 2% less and more volume (steps of 0.02 in ln V), and the shape and atoms relaxed, the pressure changes by +2.24 and −2.00 GPa, which is a bulk modulus of 106 GPa. Each 1% of volume changes a by 0.48%, b by 0.31% and c by 0.30%, and the angles too.", "The r²SCAN gap changes by +3 meV when squeezed and by −12 meV when stretched. Those make no single slope. The squeezed side alone gives a dE/d ln V of −0.15 eV and the stretched side −0.60, and neither counts as a result.", "The least direct gap changes by −3 meV when squeezed and by +3 meV when stretched, so its dE/d ln V is 0.16 eV and its dE/dP is −1.5 meV per GPa.", "Its elastic constants didn't settle whether the structure is mechanically stable, and these results are for it with its symmetry kept.", "A slope of under 1 eV in the volume is within the method's error, so even its sign is unsure."]}, "run_times": {"this_property": ["r²SCAN relaxation in a fixed cell, 7 runs (20 atoms, 120 k-points): from 16 s (3 steps) to 30 s (6 steps) on 16 vCPUs (AMD EPYC), summing to 2.6 min.", "r²SCAN single point with band energies, 3 runs (20 atoms, 36 k-points, bands at 53 k-points): 10 s each on 16 vCPUs (AMD EPYC), summing to 30 s.", "Together these used 50 vCPU-minutes."]}}